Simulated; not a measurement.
{"formula": "SiC", "space_group": "P6_3mc", "property": "effective masses", "method": {"name": "r²SCAN without spin–orbit coupling or phonons, as the bare bands' conductivity masses, averaged over each edge's carriers at 300 K", "program": "Our DFT code and BoltzTraP2 26.3.1", "known_error": "In our tests against HSE06 with spin–orbit coupling, r²SCAN's mean masses were 8% off for the electrons of 12 semiconductors and 13% off for the holes of nine, which were mostly too light."}, "notes": ["A carrier's mass is the harmonic mean over directions.", "The distance to the next band is the least at one k-point, among the states within 0.1 eV of the edge.", "The remaining notes are on the crystal's structure and ground state.", "The gap in r²SCAN is typically 20 to 30% too narrow, by our tests."], "caution": "The crystal's structure or ground state is in some doubt; see the notes after the results.", "values": {"electron_mass_mₑ": 0.36, "electron_masses_by_direction_mₑ": {"in the ab plane": 0.43, "along c": 0.26}, "electron_density_of_states_mass_mₑ": 0.58, "effective_density_of_conduction_states_at_300_K_per_cm3": 1.1e+19, "conduction_bottom_at": "K", "distance_to_the_next_conduction_band_eV": "over 5", "hole_mass_mₑ": 1.2, "hole_masses_by_direction_mₑ": {"in the ab plane": 1.1, "along c": 1.4}, "hole_density_of_states_mass_mₑ": 2.0, "effective_density_of_valence_states_at_300_K_per_cm3": 7e+19, "valence_top_at": "Γ", "distance_to_the_next_valence_band_eV": 0.0}, "measured": ["Measured on SiC (phase not stated): electron mass 0.6 m_e (mean value).", "Measured on SiC (6H, P63mc): electron mass 0.43 m_e (in the basal plane).", "Measured on SiC (6H, P63mc): electron mass 2 m_e (along c, 300 K).", "Measured on SiC (α, wurtzite, P63mc): electron mass 0.6 m_e.", "Measured on SiC (α, P63mc): electron mass 0.6 m_e (averaged effective mass).", "Measured on SiC (4H, P63mc): electron mass 0.42 m_e (in the basal plane, 298 K).", "Measured on SiC (4H, P63mc): electron mass 0.29 m_e (along c, axially averaged analysis, ODCR).", "Measured on SiC (6H, P63mc): hole mass 1 m_e.", "Measured on SiC (4H, P63mc): hole mass 0.66 m_e (in the basal plane, 298 K).", "Measured on SiC (6H, P63mc): hole mass 1.85 m_e (along c).", "Measured on SiC (4H, P63mc): hole mass 1 m_e (300 K).", "Measured on SiC (4H, P63mc): hole mass 0.66 m_e (in the basal plane).", "Measured on SiC (4H, P63mc): hole mass 1 m_e (density-of-states).", "Measured on SiC (4H, P63mc): hole mass 1.75 m_e (along c, uppermost valence band, optically detected cyclotron resonance)."], "structure": {"cell": {"a": 3.075, "c": 5.048}, "sites": [["Si", "2b", "1/3", "2/3", 0], ["C", "2b", "1/3", "2/3", 0.3758]], "relaxed_in": "r²SCAN", "starting_structure": "a measured one from the Crystallography Open Database"}, "ground_state": {"method": "r²SCAN", "program": "our DFT code", "energy_above_hull_meV_per_atom": 0, "magnetic_order": "none"}, "notes_on_the_results": {"notes": ["Electrons, whose edge lies at K: 0.43 mₑ in the ab plane and 0.26 along c, with a harmonic mean of 0.36. Their density-of-states mass, with all bands and valleys, is 0.58 mₑ. At the edge's own wavevector, the next band lies 6.18 eV higher. Among the states within 0.1 eV of the edge, that vertical distance falls to about 5.60 eV.", "Two bands meet at the valence top.", "The remaining notes are on the crystal's structure and ground state.", "Another structure of this formula is level with the crystal within the error of its estimate. The estimate rests on a stored DFT result in VASP's r²SCAN, shifted by a fit to the scale of our DFT code's r²SCAN. Only the shift depends on a structure that a learned potential relaxed."]}, "run_times": {"this_property": ["Our DFT code, r²SCAN single point with band energies, 6 runs (4 atoms, 320 k-points): from 2 s (bands at 33 k-points) to 6 s (bands at 158 k-points) on 4 vCPUs (Intel Xeon), summing to 27 s.", "BoltzTraP2, band interpolation and Boltzmann transport (4 atoms, 4 bands, 420 irreducible k-points): 68 s on 4 vCPUs (AMD EPYC).", "Together these used 6.3 vCPU-minutes."]}}